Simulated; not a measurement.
{"formula": "MgNi2Sn", "space_group": "Fm-3m", "property": "shifts of the vibrations at Γ with pressure", "method": {"name": "harmonic modes at Γ, from force constants by perturbation theory in r²SCAN, in cells with 2% less and more volume, with the shape and atoms relaxed", "program": "The DFT code, with our own scripts for the modes and their slopes", "known_error": "In our only test on a metal, Sb, the slope was nearly twice the measured one, while in 14 insulators without moments, half of 62 measured slopes, all under 10 cm⁻¹ per GPa, were met within 0.4."}, "notes": ["A Grüneisen parameter is −d ln ν/d ln V, and a slope is that times the frequency over the bulk modulus, both at zero pressure and 0 K.", "In our tests, two codes' Grüneisen parameters differed by up to 0.15 for lines above 170 cm⁻¹, and mostly by up to 0.4 for those from 90 to 150, and none under 90 was compared. For a line near 90 cm⁻¹ that pressure softens fast, they were −5.9 and −4.4.", "In our tests on 20 non-magnetic metals in r²SCAN, 1.5 times the k-points along each axis changed the highest line's Grüneisen parameter by 3% or less in 18, and by 10 and 14% in the other two.", "The k-points can move a metal's low modes far: in our tests a denser mesh raised one by half in one metal, and made a large imaginary one real in another.", "The values leave out spin–orbit coupling."], "caution": "Some of these results are doubtful; see the notes after them.", "values": {"highest_mode_slope_cm-1_per_GPa": 3.7, "highest_mode_gruneisen_parameter": 1.64, "least_gruneisen_parameter_of_modes_from_50_cm-1": 1.64, "modes": [{"frequency_cm-1": 129, "symmetry": "T2g", "allowed_in": "Raman", "gruneisen_parameter": 3.5, "slope_cm-1_per_GPa": 3.5, "kinetic_energy_and_motion": "Ni 100%"}, {"frequency_cm-1": 189, "symmetry": "T1u", "allowed_in": "infrared", "gruneisen_parameter": 2.13, "slope_cm-1_per_GPa": 3.1, "kinetic_energy_and_motion": "Sn 52%, Ni 47%"}, {"frequency_cm-1": 289, "symmetry": "T1u", "allowed_in": "infrared", "gruneisen_parameter": 1.64, "slope_cm-1_per_GPa": 3.7, "kinetic_energy_and_motion": "Mg 90%"}], "bulk_modulus_GPa": 129}, "structure": {"cell": {"a": 6.11}, "sites": [["Mg", "4a", 0, 0, 0], ["Ni", "8c", 0.25, 0.25, 0.25], ["Sn", "4b", 0.5, 0.5, 0.5]], "relaxed_in": "r²SCAN", "starting_structure": "a measured one from the Crystallography Open Database"}, "ground_state": {"method": "r²SCAN", "program": "dft", "energy_above_hull_meV_per_atom": 14, "magnetic_order": "none"}, "notes_on_the_results": {"notes": ["If it's really a metal, free electrons largely hide the infrared lines.", "A separate calculation of its harmonic spectrum, by frozen waves, found no imaginary mode at its own wavevectors."]}, "run_times": {"this_property": ["r²SCAN relaxation in a fixed cell, 3 runs (4 atoms, 15×15×15 k-mesh, 1 step): 6 to 12 s each on 4 vCPUs (AMD EPYC), summing to 29 s.", "r²SCAN DFPT Γ-point phonons with their ground state, 3 runs (4 atoms, 15×15×15 k-mesh): 2.1 to 2.3 min each on 16 vCPUs (AMD EPYC), summing to 6.7 min.", "Together these used 1.8 vCPU-hours."]}}